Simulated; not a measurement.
{"material": "amorphous Ge₂₉Se₇₁", "nominal_atomic_percent": {"Ge": 29.0, "Se": 71.0}, "how_its_cells_were_made": "A learned potential (a NEP) cooled 6 melts of about 100 atoms (starting temperature 1200 K) at 0.7 K/ps, under 0.3 GPa, and another, PET-MAD, annealed them. VASP, in r²SCAN+rVV10 without spin, then relaxed each glass's atoms and volume at 0 K. The melts were cooled under a load, which was chosen to bring six trial glasses near their measured densities. So fast a quench leaves more disorder than a real glass has, and the composition may really crystallise or unmix.", "cell": "Number 3 of 6. One cell's values scatter about the glass's.", "atoms_in_the_cell": {"Ge": 29, "Se": 71}, "structure": {"method": "A learned potential's quench, last relaxed in r²SCAN+rVV10 by our DFT code.", "cubic_cell_side_angstrom": 14.635, "positions_angstrom": {"Ge": [[5.82, 9.54, 2.36], [13.09, 11.66, 6.26], [2.37, 12.88, 0.9], [13.86, 14.04, 1.37], [11.16, 8.83, 1.77], [7.32, 7.32, 10.39], [7.82, 0.97, 4.01], [3.3, 2.05, 10.82], [11.99, 13.96, 12.93], [3.58, 4.47, 13.23], [13.79, 4.14, 3.59], [5.11, 4.33, 5.48], [6.52, 10.54, 11.07], [7.96, 13.95, 10.64], [2.04, 11.21, 6.62], [12.13, 8.73, 7.5], [4.3, 9.14, 8.75], [10.27, 5.78, 8.71], [5.35, 7.07, 4.05], [13.46, 5.36, 7.03], [0.99, 13.84, 7.41], [13.17, 8.03, 13.61], [7.41, 2.25, 0.78], [10.3, 14.59, 1.56], [11.94, 5.63, 0.94], [7.97, 0.33, 7.79], [8.56, 3.58, 6.52], [14.41, 11.43, 13.56], [1.57, 3.72, 5.2]], "Se": [[4.56, 0.62, 13.98], [7.36, 10.06, 0.66], [2.22, 8.78, 9.94], [11.33, 0.66, 11.07], [6.68, 14.6, 5.83], [12.13, 4.28, 8.75], [8.61, 5.29, 10.36], [8.74, 13.64, 3.05], [4.02, 14.59, 11.77], [14.53, 2.15, 4.65], [11.12, 11.24, 5.01], [3.6, 2.54, 5.02], [9.25, 5.86, 6.57], [4.89, 3.71, 11.42], [6.57, 7.27, 12.65], [4.72, 4.5, 0.7], [12.54, 10.84, 8.41], [2.28, 10.9, 2.21], [6.98, 4.49, 0.08], [9.65, 2.01, 7.93], [4.72, 13.21, 0.97], [11.25, 5.3, 13.29], [4.16, 7.84, 2.14], [9.2, 10.37, 2.11], [1.21, 5.35, 3.52], [9.15, 1.12, 11.75], [0.23, 10.4, 5.3], [12.93, 12.09, 11.84], [2.66, 13.37, 5.8], [6.96, 0.61, 13.75], [5.66, 7.18, 8.66], [13.82, 7.07, 1.06], [9.14, 13.11, 8.76], [6.25, 0.45, 9.43], [10.33, 13.08, 14.37], [13.13, 6.13, 12.17], [2.02, 6.56, 10.56], [9.76, 2.24, 1.05], [4.44, 11.49, 3.02], [3.9, 6.35, 5.81], [1.13, 2.73, 11.48], [6.53, 5.04, 3.73], [1.36, 11.93, 8.79], [14.18, 7.55, 7.44], [6.02, 1.73, 2.64], [11.17, 9.16, 13.91], [1.84, 2.88, 13.7], [12.8, 3.51, 1.58], [3.32, 1.74, 8.46], [1.07, 4.58, 7.38], [3.77, 9.62, 6.43], [6.33, 3.55, 7.35], [13.42, 13.98, 6.49], [13.69, 11.65, 1.18], [13.55, 0.67, 14.04], [11.29, 8.89, 5.24], [10.96, 7.9, 9.37], [5.1, 11.29, 9.36], [5.14, 9.11, 12.42], [12.23, 14.61, 2.97], [1.37, 0.04, 2.11], [8.42, 9.41, 10.24], [0.48, 9.27, 13.02], [1.01, 1.41, 8.21], [7.29, 12.4, 12.32], [12.22, 5.22, 4.99], [10.11, 6.51, 2.07], [9.21, 2.86, 4.34], [6.95, 8.8, 4.31], [1.74, 12.7, 13.26], [2.55, 6.58, 12.89]]}}, "density": {"method": "The volume that VASP's r²SCAN+rVV10 gave after the learned potential's quench.", "known_error": "It was about 4% under the measured density in 32 chalcogenide glasses and films.", "g_per_cm3": 4.09}, "thermal_conductivity": {"method": "Calculated by the harmonic theory of Allen and Feldman, in r²SCAN+rVV10 without spin, by our plane-wave PAW DFT code. That relaxed the cell's atoms again at its volume, to 0.003 eV/Å, and found its force constants by perturbation theory, at 300 eV and Γ. They were interpolated to 4×4×4 wavevectors, with the long-ranged forces of the Born charges. A mode's diffusivity sums its couplings to the others by the heat flux, and we gave that sum's delta function a Gaussian's standard deviation of 0.4 meV, which is four spacings of the lower half of the modes. The modes have Bose–Einstein statistics, and the structure is frozen at every temperature. Anharmonicity, the long free paths of sound waves, any electrons' heat and a film's interfaces are left out.", "known_error": "It usually reads low, and it failed its check on changes. For about 35 chalcogenide glasses and films at room temperature, it gave a median of about 0.75 of the measured value, and 0.6 to 1.15 for eight in ten. Most bulk selenides read about 0.7, as did Ge₂Sb₂Te₅, the best-measured film, while one laboratory's films and two Te-rich glasses mostly read high. It followed the changes among bulk Ge–Ga–Se glasses, but among like tellurides it did worse than assuming none. Other temperatures are unchecked, and many such glasses soften or crystallise below 600 K.", "at_300_k_w_per_m_k": 0.137, "along_x_y_and_z_at_300_k_w_per_m_k": [0.151, 0.142, 0.117], "by_temperature_w_per_m_k": {"100 K": 0.12, "150 K": 0.129, "200 K": 0.133, "250 K": 0.135, "300 K": 0.137, "400 K": 0.138, "500 K": 0.139, "600 K": 0.139}}, "dielectric_response": {"method": "Perturbation theory in r²SCAN+rVV10 by our DFT code, on one shifted k-point, with the ions' part from the harmonic modes at Γ. One soft mode can dominate that part in a cell.", "known_error": "These weren't checked against measurements, and defect levels in a quenched cell's gap can inflate them. In 99 chalcogenide cells the electronic constant was a median 6% above that of a method in VASP, and the static one 9%.", "electronic_dielectric_constant": 6.02, "static_dielectric_constant": 8.12, "mean_born_charges_e": {"Ge": 2.29, "Se": -0.94}}, "run_times": ["r²SCAN+rVV10 relaxation, perturbation theory with a field and Allen–Feldman sums in our DFT code (100 atoms): 1,001 s on 16 vCPUs (AMD EPYC)."]}